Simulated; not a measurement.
{"property": "cleavage", "host": "TiN", "host_structure": "rock-salt", "plane": "(3 1 0)", "series": ["The cleavage of rock-salt TiN", "The cleavage of rock-salt crystals on (3 1 0)"], "definition": "The work of separation is the energy to part the crystal at a cut, per unit area, and so is the sum of the two new faces' energies. The rigid one moves the two sides apart with no atom relaxed, and the traction is its slope with the opening. The cut is the one with the lowest relaxed work that was found in the plane's own cell, and the lowest work also counts any wider cell that was searched. Griffith's toughness is the stress intensity at which a sharp mode-I crack on this plane releases the lowest work, by anisotropic elasticity in plane strain. It is given as a range over the directions of the crack's front. It leaves out lattice trapping and plastic flow, so a ductile metal's real toughness is far higher. The z axis is the plane's normal, so a slab's upper face is (3 1 0).", "method": "r²SCAN in VASP 6.6.1 (a patched build), on 46 atoms that are 15.4 Å thick, in a cell of 4.23 × 6.69 Å, with about 12.5 Å of vacuum once they're apart. The learned potential PET-MAD ranked 2 cuts of the plane's own cell, and searched the lowest for other forms, in 34 relaxations from shakes and bursts of heat. No wider cell was searched. r²SCAN then relaxed the starts that are listed, and every value and structure here is DFT's. No atom was added or removed, and a reconstruction of a longer period would be missed. Forms in which N or O pairs as in a molecule were left out, where there was any other. Proposed forms in which a layer peels off were left out, since in a metastable crystal they begin another phase. So were clean faces on which the search's heat or hard shakes had put an atom on another element's site, or sunk one metal below another, which takes diffusion. The slab's middle, with 10 of its atoms, was held as in the crystal. The rest was relaxed on 32 k-points, and the energy is on 72 k-points, with Methfessel–Paxton smearing of 0.2 eV and, where its faces differ, a dipole correction. A relaxation had that only if the slab has a gap and its two vacuum levels differ by over 1 eV. The closed cell has the same points in the plane, and its cut was opened by lengthening its third vector, with fewer points along that as it opens, which can move the curve's tail by up to 3% of the work. All values are from plane waves to 600 eV and the PAW datasets Ti_sv_GW and N_GW_new. Stresses were corrected for the basis's Pulay stress. Moments, parallel on each face, were tried on any d elements among the atoms that lose bonds, and then also on any C or N that loses about three or more. A magnetic state is given if it's over 4 meV lower, so where moments are just setting in, a traction can be too high by a few per cent of the peak. PBEsol, RPBE and r²SCAN+rVV10 repeated the key energies, and the traction at r²SCAN's peak, as single points on its structures, strained to their own lattices, but for r²SCAN+rVV10, which is on r²SCAN's. The other functionals had the starting moments of r²SCAN's magnetic states, and tried no others. Bader's charges are from critic2. Neighbours are listed out to 2.58 Å, or to 1.22 times the nearest one's distance if that is more, and gaps are those on the k-mesh. There is no spin–orbit coupling, zero-point motion or temperature.", "known_errors": "The main method missed its check against published measurements, most of them taken from abstracts or at second hand: Griffith's toughness was off by 64% (1.3 MPa√m) at the median of 12 measured planes of metallic crystals, and too low in 9, as plastic flow adds to the real one, and the order was right in 60% of the pairs whose measurements differ by over 30%. The plane of lowest toughness was one that is seen to cleave most readily in 36 of 47 crystals. In a sample of planes, a finer k-mesh or a thicker slab moved the work by under 1%, but by 3% where a face reconstructs deeply. Single points in a second code, our DFT code, on the same structures gave most works within 2%, and all within about 4%. With dispersion a slab still attracts its images: twice the vacuum raised such functionals' works by up to 0.013 J/m², which is 3% of a layered crystal's. A harder search of the wider cells was then added wherever a wider form competes, except in metallic elements, but such a plane may have a still lower one. The traction is that of the cut of the lowest rigid work, and on the learned potential another cut's peak is over 10% lower in 4% of planes.", "doubts": ["Some of these results are doubtful; see the notes after them."], "rigid_work_of_separation_J_per_m2": {"r2SCAN": 5.08, "PBEsol": 5.22, "RPBE": 4.06, "r2SCAN+rVV10": 5.72}, "relaxed_work_of_separation_J_per_m2": {"r2SCAN": 4.05, "PBEsol": 4.15, "RPBE": 2.97, "r2SCAN+rVV10": 4.71}, "agreement_on_the_lowest_work": "The methods span 1.74 J/m², or 44% of their mean size.", "peak_traction_GPa": {"r2SCAN": 37.1, "PBEsol": 38.4, "RPBE": 31.4, "r2SCAN+rVV10": 39.0}, "agreement_on_the_traction": "The methods span 7.6 GPa, or 21% of their mean size.", "opening_at_the_peak_r2SCAN_ang": 0.45, "Griffith_toughness_r2SCAN_MPa_sqrt_m": [1.47, 1.49], "stiffness_along_the_normal_r2SCAN_GPa": 606, "cut": {"bonds_broken_in_the_cell": "8 Ti–N of 2.12 Å", "outermost_atoms": "1 Ti + 1 N on both faces", "gap_between_its_atomic_planes_ang": 0.67, "bonds_broken_per_nm2": 28.3, "rigid_work_per_broken_bond_r2SCAN_eV": 1.12}, "perfect_crystal_r2SCAN": {"space_group": "Fm-3m (225)", "conventional_cell_to_which_the_indices_refer": {"a_ang": 4.231}, "atoms": [{"element": "Ti", "neighbours_ang": "6 N at 2.116", "bader_charge_e": 1.83}, {"element": "N", "neighbours_ang": "6 Ti at 2.116", "bader_charge_e": -1.83}]}, "rigid_opening_r2SCAN": {"columns": ["opening_ang", "energy_J_per_m2", "traction_GPa", "largest_moment_muB"], "rows": ["0 | 0.0 | 0.12 | –", "0.15 | 0.21 | 24.5 | –", "0.3 | 0.671 | 34.7 | –", "0.45 | 1.218 | 37.1 | –", "0.6 | 1.766 | 35.3 | –", "0.8 | 2.428 | 30.3 | –", "1.05 | 3.102 | 23.3 | –", "1.4 | 3.773 | 15.3 | –", "1.9 | 4.348 | 8.28 | 0.17", "2.6 | 4.747 | 3.58 | 0.19", "3.6 | 4.973 | 1.16 | 0.22", "apart | 5.079 | – | 0.24"]}, "starts_on_the_coarser_mesh_r2SCAN": [{"start": "the rigid cut", "work_J_per_m2": 4.05, "ended": "as the one given"}, {"start": "a shake of the best", "work_J_per_m2": 4.05}], "relaxed_slab_r2SCAN": {"work_function_eV": 2.78, "outermost_atoms_of_either_face": [{"element": "N", "depth_ang": 0.0, "moved_outwards_ang": 0.02, "moved_sideways_ang": 0.15, "neighbours_ang": "1 Ti at 2.047, 1 Ti at 2.091, 2 Ti at 2.123", "bader_charge_e": -1.7}, {"element": "Ti", "depth_ang": 0.17, "moved_outwards_ang": -0.15, "moved_sideways_ang": 0.21, "neighbours_ang": "1 N at 1.904, 1 N at 2.000, 2 N at 2.123", "bader_charge_e": 1.74}, {"element": "N", "depth_ang": 0.67, "moved_outwards_ang": 0.02, "moved_sideways_ang": 0.04, "neighbours_ang": "1 Ti at 1.904, 1 Ti at 2.032, 2 Ti at 2.124, 1 Ti at 2.189", "bader_charge_e": -1.73}, {"element": "Ti", "depth_ang": 0.86, "moved_outwards_ang": -0.17, "moved_sideways_ang": 0.01, "neighbours_ang": "1 N at 1.969, 1 N at 2.037, 1 N at 2.047, 2 N at 2.124", "bader_charge_e": 1.82}, {"element": "N", "depth_ang": 1.35, "moved_outwards_ang": 0.02, "moved_sideways_ang": 0.02, "neighbours_ang": "1 Ti at 1.992, 1 Ti at 2.037, 2 Ti at 2.122, 1 Ti at 2.186", "bader_charge_e": -1.76}], "structure": {"cell_ang": [[4.231, 0.0, 0.0], [0.0, 6.69, 0.0], [0.0, 0.0, 27.2]], "atoms_ang": ["Ti 4.231 4.228 6.397", "N -6.347 -2.521 6.228", "Ti 6.347 6.027 7.087", "N -4.231 -0.627 6.902", "Ti 8.463 7.927 7.712", "N -2.116 1.315 7.573", "Ti 10.579 9.927 8.100", "N 0.000 3.336 8.188", "Ti 12.694 12.027 8.966", "N 2.116 5.344 8.933", "Ti 14.810 14.074 9.669", "N 4.231 7.362 9.600", "Ti 16.926 16.085 10.220", "N 6.347 9.378 10.233", "Ti 19.041 18.045 10.917", "N 8.463 11.366 10.948", "Ti 21.157 20.075 11.593", "N 10.579 13.371 11.621", "Ti 23.273 22.079 12.271", "N 12.694 15.388 12.271", "Ti 25.389 24.086 12.940", "N 14.810 17.395 12.940", "Ti 27.504 26.093 13.610", "N 16.926 19.402 13.610", "Ti 29.620 28.100 14.279", "N 19.041 21.410 14.279", "Ti 31.736 30.107 14.948", "N 21.157 23.417 14.948", "Ti 33.851 32.110 15.626", "N 23.273 25.434 15.598", "Ti 35.967 34.141 16.302", "N 25.389 27.438 16.271", "Ti 38.083 36.101 16.999", "N 27.504 29.427 16.986", "Ti 40.199 38.112 17.550", "N 29.620 31.443 17.619", "Ti 42.314 40.158 18.253", "N 31.736 33.461 18.286", "Ti 44.430 42.259 19.120", "N 33.851 35.469 19.031", "Ti 46.546 44.258 19.507", "N 35.967 37.490 19.646", "Ti 48.661 46.158 20.132", "N 38.083 39.432 20.317", "Ti 50.777 47.958 20.822", "N 40.199 41.326 20.991"]}}, "notes_on_the_results": {"doubts": ["From either of two starts, a single point for PBEsol's value kept under half the moments of the state that it repeats, so it may be another magnetic state's.", "r²SCAN gave the host's atoms at the faces moments of up to 0.24 μB, though the crystal isn't a magnet. It tends to overstate metals' magnetism."]}, "run_times": ["r²SCAN relaxation of the crystal, in VASP (2 atoms): 165 s on 16 vCPUs (AMD EPYC).", "a search of cuts and their faces on the learned potential PET-MAD (46 atoms): 222 s on 16 vCPUs (AMD EPYC).", "r²SCAN relaxation of a slab, in VASP (46 atoms): 5,859 s on 32 vCPUs (AMD EPYC).", "r²SCAN trial of moments, in VASP (46 atoms): 5,223 s on 32 vCPUs (Intel Xeon).", "r²SCAN relaxation of a slab, from a shake, in VASP (46 atoms): 9,302 s on 32 vCPUs (AMD EPYC).", "r²SCAN single point of the closed cell, in VASP (46 atoms): 3,422 s on 32 vCPUs (AMD EPYC).", "r²SCAN single point of a slab, in VASP, 2 runs (46 atoms): 1,937 to 8,835 s each on 32 vCPUs (Intel Xeon).", "r²SCAN single point of a partly opened cut, in VASP, 10 runs (46 atoms): 2,777 to 19,151 s each on 32 vCPUs (AMD EPYC, Intel Xeon).", "PBEsol relaxation of the crystal, in VASP (2 atoms): 27 s on 16 vCPUs (AMD EPYC).", "PBEsol single point of the closed cell, in VASP (46 atoms): 2,792 s on 32 vCPUs (AMD EPYC).", "PBEsol single point of a slab, in VASP, 3 runs (46 atoms): 1,520 to 5,819 s each on 32 vCPUs (AMD EPYC, Intel Xeon).", "PBEsol single point of a partly opened cut, in VASP (46 atoms): 2,912 s on 32 vCPUs (AMD EPYC).", "RPBE relaxation of the crystal, in VASP (2 atoms): 20 s on 16 vCPUs (AMD EPYC).", "RPBE single point of the closed cell, in VASP (46 atoms): 3,423 s on 32 vCPUs (AMD EPYC).", "RPBE single point of a slab, in VASP, 3 runs (46 atoms): 1,953 to 8,271 s each on 32 vCPUs (AMD EPYC).", "RPBE single point of a partly opened cut, in VASP (46 atoms): 3,551 s on 32 vCPUs (AMD EPYC).", "r²SCAN+rVV10 single point of the closed cell, in VASP (46 atoms): 2,365 s on 32 vCPUs (Intel Xeon).", "r²SCAN+rVV10 single point of a slab, in VASP, 2 runs (46 atoms): 2,043 to 6,115 s each on 32 vCPUs (AMD EPYC).", "r²SCAN+rVV10 single point of a partly opened cut, in VASP (46 atoms): 3,393 s on 32 vCPUs (AMD EPYC).", "r²SCAN phonons and stiffness of the unstrained crystal, in VASP (32 atoms): 1,745 s on 32 vCPUs (AMD EPYC)."]}